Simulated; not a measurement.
{"formula": "C4H4ClN3", "space_group": "Cmce", "property": "spin–orbit splittings at the band edges", "method": {"name": "r²SCAN with spin–orbit coupling", "program": "dft", "known_error": "In our tests on 11 semiconductors with no atom heavier than tellurium, r²SCAN's split-off energies were typically 5% under the measured ones (in Carrier and Wei, arXiv:cond-mat/0403409), while its gaps are usually too narrow, and its spin splittings have had only one test against measurement (Sakano et al., arXiv:1205.3005)."}, "notes": ["The bands, and so the gap, were made self-consistent with spin–orbit coupling, with no atom moved.", "The crystal has an inversion, which with time reversal keeps every level twofold, so no band's spins are split.", "Coordinates of k are in the reciprocal axes of the conventional cell.", "The remaining notes are on the crystal's structure and ground state.", "In a crystal of molecules, the gap in r²SCAN+rVV10 was typically 35 to 45% narrower than by G₀W₀ in our tests."], "values": {"r²SCAN_gap_without_the_coupling_eV": 2.57, "r²SCAN_gap_with_the_coupling_eV": 2.57, "valence_top_at": "near k = (0.67, 0, 0)", "conduction_bottom_at": "zone-boundary point k = (0, 1, 0)", "valence_spin_splitting_meV": 0, "valence_spin_splitting_coefficient_α_eV_Å": 0, "conduction_spin_splitting_meV": 0, "conduction_spin_splitting_coefficient_α_eV_Å": 0}, "structure": {"cell": {"a": 7.454, "b": 8.024, "c": 16.617}, "sites": [["C", "8f", 0, 0.0835, 0.1602], ["C", "8f", 0, 0.1737, 0.9421], ["C", "16g", 0.1593, 0.015, 0.1323], ["H", "16g", 0.1172, 0.1631, 0.5194], ["H", "16g", 0.2119, 0.0652, 0.3489], ["N", "8f", 0, 0.1938, 0.4911], ["N", "16g", 0.1607, 0.1125, 0.9184], ["Cl", "8f", 0, 0.252, 0.225]], "relaxed_in": "r²SCAN+rVV10", "starting_structure": "a measured one from the Crystallography Open Database"}, "ground_state": {"method": "r²SCAN+rVV10", "program": "dft", "energy_above_hull_meV_per_atom": 263, "magnetic_order": "none"}, "notes_on_the_results": {"notes": ["Without the coupling, neither edge is a threefold level that lies clear of the other bands, so no split-off energy is given.", "The remaining notes are on the crystal's structure and ground state.", "Its volume ends 7% smaller than in the measured structure from which it began. The calculation leaves out thermal and zero-point expansion.", "Another structure of this formula, a measured one (COD 2233704) in space group P2_1/c, made of separate C₄H₄N₃Cl molecules whose atoms are bonded differently, lies 16 meV per atom below the crystal."]}, "run_times": {"this_property": ["r²SCAN single point (48 atoms, 18 k-points): 17 s on 4 vCPUs (Intel Xeon).", "r²SCAN single point (48 atoms, 100 k-points): 11 s on 16 vCPUs (Intel Xeon).", "r²SCAN single point with band energies, 2 runs (48 atoms, 18 k-points): 12 s (bands at 12 k-points) and 20 s (bands at 39 k-points) on 16 vCPUs (Intel Xeon).", "r²SCAN+SOC single point with band energies (48 atoms, 18 k-points, with a search for the band edges over many further k-points): 28 s on 16 vCPUs (Intel Xeon).", "Together these used 20 vCPU-minutes."]}}